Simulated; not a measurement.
{"formula": "LaNb7O19", "space_group": "P321", "property": "spin–orbit splittings at the band edges", "method": {"name": "r²SCAN with spin–orbit coupling", "program": "dft", "known_error": "In our tests on 11 semiconductors with no atom heavier than tellurium, r²SCAN's split-off energies were typically 5% under the measured ones (in Carrier and Wei, arXiv:cond-mat/0403409), while its gaps are usually too narrow, and its spin splittings have had only one test against measurement (Sakano et al., arXiv:1205.3005)."}, "notes": ["The bands, and so the gap, were made self-consistent with spin–orbit coupling, with no atom moved.", "Coordinates of k are in the reciprocal axes of the conventional cell.", "The remaining notes are on the crystal's structure and ground state.", "The gap in r²SCAN is typically 20 to 30% too narrow, by our tests."], "values": {"r²SCAN_gap_without_the_coupling_eV": 2.64, "r²SCAN_gap_with_the_coupling_eV": 2.6, "valence_top_at": "near k = (0, 0, 0.07)", "conduction_bottom_at": "near k = (0, 0.49, 0.1)", "valence_spin_splitting_meV": 0, "valence_spin_splitting_coefficient_α_eV_Å": "under 0.05", "conduction_spin_splitting_meV": 3, "conduction_spin_splitting_coefficient_α_eV_Å": 0.09}, "structure": {"cell": {"a": 6.254, "c": 20.111}, "sites": [["La", "2d", "1/3", "2/3", 0.1537], ["Nb", "2d", "1/3", "2/3", 0.8414], ["Nb", "3e", 0.6448, 0, 0], ["Nb", "3f", 0.3591, 0, 0.5], ["Nb", "6g", 0.0004, 0.3591, 0.3124], ["O", "2d", "1/3", "2/3", 0.0226], ["O", "2d", "1/3", "2/3", 0.2854], ["O", "2d", "1/3", "2/3", 0.5111], ["O", "2d", "1/3", "2/3", 0.6821], ["O", "3e", 0.2429, 0, 0], ["O", "3f", 0.7569, 0, 0.5], ["O", "6g", -0.0002, 0.7545, 0.6928], ["O", "6g", 0.0349, 0.4132, 0.4032], ["O", "6g", 0.0537, 0.4287, 0.7908], ["O", "6g", 0.0575, 0.6207, 0.9058]], "relaxed_in": "r²SCAN", "starting_structure": "a measured one from the Crystallography Open Database"}, "ground_state": {"method": "r²SCAN", "program": "dft", "energy_above_hull_meV_per_atom": 0, "magnetic_order": "none"}, "notes_on_the_results": {"notes": ["Without the coupling, neither edge is a threefold level that lies clear of the other bands, so no split-off energy is given.", "Spins at the valence edge: the band's two branches lie within 1 meV of each other. Near Γ they have no splitting that is linear in k, or one with a coefficient under 0.05 eV Å.", "Spins at the conduction edge: the band's two branches lie 2.8 meV apart. The edge lies 0.035 Å⁻¹ from M, where time reversal makes them meet, and under 1 meV lower than the band there. Near M they part by 2αk, with a linear coefficient α of 0.09 eV Å roughly along [2 1 0] and next to nothing across it. The spins keep mostly to one axis, along [0 0 1]. Their component along it makes up 100% of their squared length, with each direction of k weighted by its splitting squared. By the same measure, Rashba's pattern makes up 55%."]}, "run_times": {"this_property": ["r²SCAN+SOC single point with band energies (54 atoms, 36 k-points, with a search for the band edges over many further k-points): 85 min on 16 vCPUs (AMD EPYC)."]}}